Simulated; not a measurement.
{"material": "amorphous As₁₇Te₈₃", "family": "selector and phase-change alloys", "design": {"base": "Te", "second": "As", "second_percent": 17, "third": null, "third_percent": 0, "fourth": null, "fourth_percent": 0}, "nominal_atomic_percent": {"As": 17.0, "Te": 83.0}, "method": "A learned potential (a NEP) made 4 melts of about 100 atoms at 1400 K. The DFT code then cooled them on r²SCAN+rVV10's own forces, from 1200 to 300 K at 14 K/ps under 0.3 GPa, at Γ, with large-core PAW datasets, a cutoff of 300 eV, a smearing of 0.15 eV, steps of 12 fs and a loose convergence of the electrons. It then relaxed the atoms and the volume at 0 K, with its usual datasets. The load was chosen to bring six trial glasses near their measured densities when a learned potential cooled them. So fast a quench leaves more disorder than a real glass has, and the composition may really crystallise or unmix. The DFT code calculated the cells in r²SCAN+rVV10 at Γ, without spin. A cell counts as relaxed if no force is over 0.15 eV/Å. A learned potential proposes how the ions follow a strain or a field, and directions in which it slides are pinned. That can leave one cell's modulus a fifth too high. The moduli are Voigt's averages, an upper bound. Neighbours are counted within 0.4 Å of the sum of their covalent radii but not across four-membered rings, and their means are over the atoms. The mean bond length averages each kind of bond's median. The formation energy is from the elements' crystals, in the same build and at the same cutoff but on their own k-meshes, with no correction. The electrons' responses are plain r²SCAN's. ε∞ and the Born charges are by perturbation theory, on a shifted 2×2×2 mesh. The spectrum is the DFT code's, of independent electrons on a 2×2×2 mesh, with the empty bands raised by HSE06's shift. Tauc's line is fitted where α is 100,000 to 400,000 per cm. The index is at 1550 nm, from that spectrum alone. The index leaves out the defects' absorption, below the Tauc gap or under 0.25 eV in r²SCAN. From that cut up to the foot of the range of Tauc's fit, or to 0.2 eV above the cut if that is higher, ε₂ is capped by a curve of Tauc's form, (1 − cut/E)², which is scaled to meet the spectrum there, so that ε₂ falls to zero with no step. That shape is a choice. The index's standard error holds the cut and the cap still. A nearly gapless cell's index can be a fifth from the others'. In plain r²SCAN the mean gap of the cells is 0.68 eV at Γ, but 0.51 eV on the spectrum's mesh, so a gap at Γ can overstate a cell's band gap.", "check_against_measurements": "None of these values has been checked against measurements.", "density_g_per_cm3": {"mean": 5.435, "standard_error": 0.022, "cells": 4}, "youngs_modulus_gpa": null, "refractive_index": {"mean": 4.253, "standard_error": 0.035, "cells": 4}, "static_dielectric_constant": {"mean": 25.911, "standard_error": 0.629, "cells": 4}, "tauc_gap_ev": {"mean": 0.795, "standard_error": 0.036, "cells": 4}, "mean_coordination": {"mean": 2.249, "standard_error": 0.031, "cells": 4}, "mean_bond_length_angstrom": {"mean": 2.736, "standard_error": 0.007, "cells": 4}, "formation_energy_ev_per_atom": {"mean": 0.116, "standard_error": 0.003, "cells": 4}, "reuss_lower_bound_on_youngs_modulus_gpa": null, "neighbours": {"As": {"As": {"number": 0.676, "median_distance_angstrom": 2.481}, "Te": {"number": 2.353, "median_distance_angstrom": 2.647}}, "Te": {"As": {"number": 0.48, "median_distance_angstrom": 2.647}, "Te": {"number": 1.61, "median_distance_angstrom": 2.811}}}, "spectrum": {"note": "Near and below the gap it includes the defect states that so fast a quench leaves. There one cell's transition can dominate, and so coarse a mesh can exaggerate it.", "photon_energy_ev": [0.3, 0.8, 1.3, 1.8, 2.3, 2.8, 3.3, 3.8], "epsilon_2": [0.0, 0.242, 7.703, 15.683, 18.82, 17.726, 14.623, 11.529]}, "each_cells_hse06_gap_between_levels_at_gamma_ev": [1.015, 0.928, 1.116, 0.945], "hse06_shift_of_the_spectrum_ev": 0.344, "each_cells_refractive_index": [4.207, 4.229, 4.22, 4.355], "notes_on_the_results": {"why_null": "Values of youngs_modulus_gpa and reuss_lower_bound_on_youngs_modulus_gpa that aren't known to be sound are left out.", "remarks": ["HSE06's highest filled and lowest empty levels at Γ may be a defect's.", "HSE06's shift is how much further apart it puts the six levels on each side of the gap, on average, than r²SCAN does.", "Tauc's line is fitted to the cells' mean r²SCAN spectrum of independent electrons, raised by HSE06's shift, where α is 100,000 to 400,000 cm⁻¹.", "The cells that have a spectrum have a mean density of 5.435 g/cm³.", "These cells' mean spectrum absorbs at the index's wavelength (α is about 2,000 cm⁻¹, before any cap), so that figure is the real part.", "The index depends on the place and the shape of its cut. With a linear ramp from 0.2 eV below the cut to 0.2 eV above it, in place of the cap, it would be 4.260."]}, "run_times": ["melt and quench on a learned NEP in LAMMPS, and an anneal on PET-MAD-S 1.6, of which only 4 hot melts are used here, 6 runs (97 to 104 atoms): 600 to 1,588 s each on 4 vCPUs (AMD EPYC, Intel Xeon).", "r²SCAN+rVV10 dynamics in the DFT code, for one of a quench's four stages, 16 runs (97 to 104 atoms): 140 to 259 s each on one H100.", "r²SCAN+rVV10 relaxation, 4 runs (97 to 104 atoms): 166 to 643 s each on 8 vCPUs (AMD EPYC, Intel Xeon).", "r²SCAN optical spectrum and HSE06 levels in the DFT code, 4 runs (97 to 104 atoms): 139 to 224 s each on 16 vCPUs (AMD EPYC, Intel Xeon).", "r²SCAN+rVV10 elastic constants in the DFT code, with the ions' moves proposed by the learned potential PET-MAD-S 1.6, 4 runs (97 to 104 atoms): 277 to 792 s each on 16 vCPUs (AMD EPYC, Intel Xeon).", "r²SCAN response to a field in the DFT code, 4 runs (97 to 104 atoms): 27 to 54 s each on one H100.", "r²SCAN+rVV10 force constants in the DFT code, along moves proposed by the learned potential PET-MAD-S 1.6, 4 runs (97 to 104 atoms): 131 to 200 s each on 16 vCPUs (AMD EPYC, Intel Xeon)."]}